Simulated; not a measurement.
{"formula": "Ba6Mg7H26", "space_group": "Immm", "property": "electric field gradients and quadrupole couplings", "method": {"name": "r²SCAN", "program": "dft", "known_error": "In our tests on 74 crystals, 83 quadrupole couplings of various elements lay typically 10% from the measured ones, and within 25% four times in five, though small ones can be far off."}, "notes": ["The gradients are for atoms at rest. Vzz is the tensor's principal value of largest size. A coupling is the size of eQVzz/h, for the isotope's tabulated quadrupole moment Q (Stone, IAEA, INDC(NDS)-0833, 2021). A site's number counts its element's sites in the structure's order.", "Our tests had no ²H.", "The remaining notes are on the crystal's structure and ground state.", "The gap in r²SCAN is typically 20 to 30% too narrow, by our tests."], "caution": "Some of these results are doubtful; see the notes after them.", "values": {"sites": {"Ba1": {"Vzz_1e21_V_per_m2": -7.17, "asymmetry": 0.01, "isotope": "137Ba", "quadrupole_coupling_size_MHz": 40.9, "highest_NQR_line_MHz": 20.5}, "Ba2": {"Vzz_1e21_V_per_m2": 4.33, "asymmetry": 0.02, "isotope": "137Ba", "quadrupole_coupling_size_MHz": 24.7, "highest_NQR_line_MHz": 12.4}, "Mg1": {"Vzz_1e21_V_per_m2": -1.01, "asymmetry": 0.37, "Vzz_axis": "along c (towards a neighbouring H)", "isotope": "25Mg", "quadrupole_coupling_size_MHz": 4.87, "highest_NQR_line_MHz": 1.42}, "Mg2": {"Vzz_1e21_V_per_m2": -0.44, "asymmetry": 0.92, "Vzz_axis": "along a", "isotope": "25Mg", "quadrupole_coupling_size_MHz": 2.13, "highest_NQR_line_MHz": 0.572}, "Mg3": {"Vzz_1e21_V_per_m2": -1.73, "asymmetry": 0.54, "Vzz_axis": "along c (towards a neighbouring H)", "isotope": "25Mg", "quadrupole_coupling_size_MHz": 8.33, "highest_NQR_line_MHz": 2.38}, "Mg4": {"Vzz_1e21_V_per_m2": 1.68, "asymmetry": 0.07, "Vzz_axis": "along c (towards a neighbouring H)", "isotope": "25Mg", "quadrupole_coupling_size_MHz": 8.08, "highest_NQR_line_MHz": 2.42}, "H1": {"Vzz_1e21_V_per_m2": -0.24, "asymmetry": 0.64, "isotope": "2H", "quadrupole_coupling_size_MHz": 0.017, "highest_NQR_line_MHz": 0.015}, "H2": {"Vzz_1e21_V_per_m2": 0.39, "asymmetry": 0.2, "isotope": "2H", "quadrupole_coupling_size_MHz": 0.027, "highest_NQR_line_MHz": 0.022}, "H3": {"Vzz_1e21_V_per_m2": -0.51, "asymmetry": 0.7, "isotope": "2H", "quadrupole_coupling_size_MHz": 0.035, "highest_NQR_line_MHz": 0.032}, "H4": {"Vzz_1e21_V_per_m2": 0.29, "asymmetry": 0.07, "isotope": "2H", "quadrupole_coupling_size_MHz": 0.02, "highest_NQR_line_MHz": 0.015}, "H5": {"Vzz_1e21_V_per_m2": 0.44, "asymmetry": 0.01, "isotope": "2H", "quadrupole_coupling_size_MHz": 0.03, "highest_NQR_line_MHz": 0.023}, "H6": {"Vzz_1e21_V_per_m2": 0.42, "asymmetry": 0.37, "isotope": "2H", "quadrupole_coupling_size_MHz": 0.029, "highest_NQR_line_MHz": 0.024}, "H7": {"Vzz_1e21_V_per_m2": 0.29, "asymmetry": 0.12, "isotope": "2H", "quadrupole_coupling_size_MHz": 0.02, "highest_NQR_line_MHz": 0.016}}}, "structure": {"cell": {"a": 5.779, "b": 11.901, "c": 14.907}, "sites": [["Ba", "4i", 0, 0, 0.144], ["Ba", "8l", 0, 0.2407, 0.3525], ["Mg", "2b", 0, 0.5, 0.5], ["Mg", "4f", 0.2546, 0.5, 0], ["Mg", "4g", 0, 0.2415, 0], ["Mg", "4j", 0.5, 0, 0.2813], ["H", "4i", 0, 0, 0.4108], ["H", "4j", 0.5, 0, 0.129], ["H", "4j", 0.5, 0, 0.4132], ["H", "8l", 0, 0.2244, 0.127], ["H", "8n", 0.2497, 0.1147, 0], ["H", "8n", 0.2645, 0.3378, 0], ["H", "16o", 0.2311, 0.3878, 0.2455]], "relaxed_in": "r²SCAN", "starting_structure": "a calculated one from the Materials Project"}, "ground_state": {"method": "r²SCAN", "program": "dft", "energy_above_hull_meV_per_atom": 0, "magnetic_order": "none"}, "notes_on_the_results": {"notes": ["Where the asymmetry is near 1, Vzz's sign and axis say little."]}, "run_times": {"this_property": ["r²SCAN single point with electric field gradients (39 atoms, 80 k-points): 9 s on 16 vCPUs (AMD EPYC)."]}}